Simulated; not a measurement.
{"formula": "TmFeO3", "space_group": "Pnma", "property": "the electronic and static permittivities, Born charges and optical vibrations at Γ", "method": {"name": "the dielectric response, starting from the crystal as relaxed in HSE06+D3", "program": "our DFT code", "run_in": "HSE06+D3", "as_run": ["Our DFT code calculated the response to a field and the vibrations at Γ by perturbation theory in HSE06+D3, for the relaxed crystal, in its magnetic order. The force constants come from a coarser k-mesh than usual, on which soft polar vibrations come out too soft."], "by_quantity": ["birefringence: HSE06+D3, of the electrons alone, at long wavelengths; in size", "refractive index: HSE06+D3, of the electrons alone, at long wavelengths"], "in_general": "Perturbation theory gives the electronic permittivity and, except in most magnets, the Born charges. Where it can't take the ground state's functional, another stands in. Harmonic vibrations give the ions' part. Against measurements, r²SCAN's electronic permittivity was typically 5% off (HSE06's 2%), at worst 31% high or 66% low, and the top frequency 3%. Across 120 crystals, r²SCAN's static permittivity was typically 4% off below 20, and 21% above. Our DFT code gives the electrons' response and force constants. A repeat uses VASP. Our own scripts take slopes where runs give only forces or Berry phases, impose symmetry and sum rules, find the modes, and apply Gonze and Lee's formulas.", "caveats": ["Our PAW files hold the 4f electrons of Tm in the core, as those of a trivalent ion, so its 4f moments and levels are left out unless a method treats that shell by name."]}, "notes": ["Our DFT code calculated the response to a field and the vibrations at Γ by perturbation theory in HSE06+D3, for the relaxed crystal, in its magnetic order. The force constants come from a coarser k-mesh than usual, on which soft polar vibrations come out too soft."], "structure": {"cell": {"a": 5.516, "b": 7.501, "c": 5.168}, "sites": [["Tm", "4c", 0.0724, 0.25, 0.4786], ["Fe", "4a", 0, 0, 0], ["O", "4c", 0.4546, 0.25, 0.6208], ["O", "8d", 0.1932, 0.5615, 0.6896]], "relaxed_in": "HSE06+D3", "starting_structure": "a measured one from the Crystallography Open Database"}, "values": {"electronic_permittivity": 4.94, "static_permittivity": 23.8, "refractive_index": 2.222, "birefringence": 0.059, "lowest_optical_vibration_at_Γ_in_cm⁻¹": 76, "highest_vibration_at_Γ_without_the_longitudinal_shift_in_cm⁻¹": 690, "highest_vibration_at_Γ_with_the_longitudinal_shift_in_cm⁻¹": 690}, "notes_on_the_results": {"notes": ["Electronic permittivity ε∞, with the ions held: 5.07 along a, 4.81 along b and 4.94 along c, with a mean of 4.94. Well below the gap and above the vibrations, the mean gives a refractive index of 2.222, and the birefringence is 0.059.", "Born charges in e, as means over directions: Tm +3.78, Fe +3.98, O1 −2.59 (principal values −3.14, −2.74 and −1.90), O2 −2.58 (principal values −3.32, −2.33 and −2.10).", "Static permittivity, with the ions free and the cell held: 21.4 along a, 26.7 along b and 23.3 along c, with a mean of 23.8. Of the 18.9 that the ions add to the mean, 3.82 comes from the vibration at 150 cm⁻¹ (kinetic energy 58% O, 25% Tm and 16% Fe), 2.56 from that at 333 cm⁻¹ (53% Fe and 46% O) and 2.35 from that at 262 cm⁻¹ (70% Fe and 28% O). The lowest vibration that adds 0.1 or more is at 116 cm⁻¹ (81% Tm and 17% Fe), and adds 0.10. The polar vibrations' mean frequency, weighted by what each adds and taken over inverse squares, is 223 cm⁻¹.", "Optical vibrations at Γ, without the longitudinal shift, run from 76 to 690 cm⁻¹, and number 57. The lowest one's kinetic energy is 78% Tm and 14% O, and the highest one's 100% O. With the field that a long polar wave brings, the highest frequency in any direction is 690 cm⁻¹, and that vibration's kinetic energy is 81% O and 15% Fe."]}, "run_times": {"this_calculation": ["Our DFT code, HSE06+D3 DFPT Γ-point phonons with their ground state (20 atoms, 24 k-points, spin-polarised): 32 min on 32 vCPUs (AMD EPYC).", "Our DFT code, HSE06 single point (20 atoms, 24 k-points, spin-polarised): 90 s on 16 vCPUs (AMD EPYC).", "Our DFT code, HSE06 DFPT permittivity and Born charges with their ground state (20 atoms, 24 k-points, spin-polarised): 12 min on 32 vCPUs (Intel Xeon).", "Together these used 24 vCPU-hours."]}}